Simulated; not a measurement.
{"formula": "La3Cr4AmO12", "space_group": "Pm", "property": "relaxed structure and formation energy", "method": {"name": "r²SCAN+U (U = 1 eV on Cr)", "program": "dft", "known_error": "On oxides and halides with a U in our tests, it missed measured formation enthalpies by 0.03 eV per atom and volumes by 1% on average."}, "notes": ["DFT took every step of the relaxation. No distortion of lower symmetry was looked for, except any that an order of spins or orbitals brings, so the crystal may be unstable against one.", "The values with spin–orbit coupling rest on a further run, with no atom moved and the spins started along c. All the others leave it out. With Pa to Cm we haven't tested the coupling's effect on the formation energy against measurement, and it can differ much between functionals and between programs.", "The hull is built from a list of measured and predicted phases of these elements, in the same method. Most of those were relaxed by a learned potential and then loosely by DFT, which in a few left the potential's cell as it was.", "The energies of the metals with a U, and of O₂, F₂ and Cl₂, each have a shift that is fitted to measured formation enthalpies.", "The density takes Am's mass number as 243.", "A label such as La1 counts that element's sites, in the structure's order.", "Our list of phases has no other structure of this formula, so none was compared.", "Nearly all the compounds of Am from which the hull is built are copies of like elements' compounds, so a missing competing phase is likelier than usual.", "A partly filled 5f shell has several states in r²SCAN, and a calculation can end in one that is up to 0.1 eV per atom above the lowest, with another gap and another ranking of the magnetic orders. In our tests against measurement, r²SCAN bound trivalent americium too weakly, by about 0.8 eV for each Am atom, and tetravalent by 0.4. So it can make americium divalent where it really isn't.", "The moments on americium are the spins alone, without the orbital moment. In trivalent americium, the usual kind, the orbital moment cancels the spin, so americium may really have no moment.", "Americium has no stable isotope, so this crystal is radioactive.", "With spin–orbit coupling a gap in r²SCAN+U is usually too narrow, so it needn't be nearer the real one than the gap without.", "r²SCAN+U can choose the wrong magnetic order, or give one to a crystal that really has none."], "caution": "Some of these results are doubtful; see the notes after them.", "values": {"formation_energy_eV_per_atom": -3.12, "energy_above_hull_meV_per_atom": 4, "band_gap_eV": 0.64, "gap_is_direct": false, "least_direct_gap_eV": 0.65, "density_g_per_cm3": 7.51, "volume_Å3_per_atom": 11.72, "magnetic_order": "ferrimagnetic", "kind_of_order_is_decided_in_this_method": false, "net_moment_μB_per_formula_unit": 6.0, "formation_energy_with_spin_orbit_eV_per_atom": -3.127, "band_gap_with_spin_orbit_eV": 0.5, "dimensions_of_bonding": 3, "is_polar": true, "nearest_neighbours_Å": {"Cr–O": 1.97, "Am–O": 2.36, "La–O": 2.42}, "neighbours": {"La1, La2 and La3": "10 O at 2.42 to 3.09 Å [2 more O at 3.21 to 3.28 Å]", "Cr1 and Cr2": "6 O at 1.97 to 1.99 Å [CrO₆ octahedron]", "Am": "9 O (8 at 2.36 to 2.67 and 1 at 3.04 Å) [1 more O at 3.15 Å]", "O1": "2 Cr at 1.99 Å (159° apart) and 4 La (2 at 2.42 to 2.55 and 2 at 3.00 to 3.08 Å)", "O2": "2 Cr at 1.99 Å (159° apart) and 3 La (1 at 2.42, 1 at 2.56 and 1 at 2.99 Å)", "O3": "2 Cr at 1.97 Å (159° apart), 1 La at 2.42 Å and 2 Am at 2.51 and 3.04 Å", "O4": "2 Cr at 1.98 Å (155° apart), 1 Am at 2.36 Å and 2 La at 2.56 and 3.01 Å", "O5 and O8": "2 Cr at 1.98 to 1.99 Å (155 to 158° apart), 2 La at 2.44 to 2.72 Å and 1 Am at 2.40 to 2.67 Å", "O6": "2 Cr at 1.98 Å (156° apart) and 3 La (1 at 2.42, 1 at 2.69 and 1 at 2.72 Å)", "O7": "2 Cr at 1.98 Å (158° apart), 2 La at 2.43 and 2.73 Å and 1 Am at 2.66 Å"}, "shortest_distances_of_other_pairs_Å": {"Cr–Am": 3.21, "La–Cr": 3.23, "La–La": 3.83, "La–Am": 3.84, "Cr–Cr": 3.87}, "lowest_mixture_of_other_formulas": [{"formula": "LaCrO3", "space_group": "Pnma", "share_of_atoms": 0.75, "formation_energy_eV_per_atom": -3.199, "structure_is_from": "the Materials Project"}, {"formula": "CrAmO3", "space_group": "Pnma", "share_of_atoms": 0.25, "formation_energy_eV_per_atom": -2.897, "structure_is_by_analogy": true}], "energy_above_that_mixture_meV_per_atom": 4}, "structure": {"cell": {"a": 5.484, "b": 7.778, "c": 5.494, "beta": 90.24}, "sites": [["La", "1a", 0, 0, 0], ["La", "1a", 0.4898, 0, 0.4985], ["La", "1b", 0.4991, 0.5, 0.5579], ["Cr", "2c", 0.4947, 0.2515, 0.0287], ["Cr", "2c", 0.995, 0.2514, 0.53], ["Am", "1b", 0.9909, 0.5, 0.0631], ["O", "1a", 0.5601, 0, 0.0399], ["O", "1a", 0.9287, 0, 0.54], ["O", "1b", 0.0598, 0.5, 0.5148], ["O", "1b", 0.4186, 0.5, 0.0161], ["O", "2c", 0.2074, 0.2188, 0.2419], ["O", "2c", 0.2826, 0.2142, 0.7417], ["O", "2c", 0.7094, 0.2861, 0.3145], ["O", "2c", 0.7852, 0.2888, 0.8201]], "relaxed_in": "r²SCAN+U (U = 1 eV on Cr)", "before_relaxation": {"source": "a guess, made by putting other elements into another crystal's structure, with its cell estimated from like compounds, by learned potentials and a fit to DFT's volumes", "space_group": "Pm", "cell": {"a": 5.483, "b": 7.771, "c": 5.52, "beta": 90.1}, "sites": [["La", "1a", 0, 0, 0], ["La", "1a", 0.4848, 0, 0.4974], ["La", "1b", 0.5001, 0.5, 0.5696], ["Cr", "2c", 0.4926, 0.2524, 0.0328], ["Cr", "2c", 0.9938, 0.2517, 0.5349], ["Am", "1b", 0.982, 0.5, 0.0813], ["O", "1a", 0.5725, 0, 0.0498], ["O", "1a", 0.9125, 0, 0.5514], ["O", "1b", 0.0735, 0.5, 0.505], ["O", "1b", 0.3985, 0.5, 0.0159], ["O", "2c", 0.2032, 0.2095, 0.2434], ["O", "2c", 0.2851, 0.2079, 0.7419], ["O", "2c", 0.7079, 0.2966, 0.3188], ["O", "2c", 0.7872, 0.2989, 0.827]]}}, "notes_on_the_results": {"notes": ["Through its 10 O, La1 shares faces with 2 La and 4 Cr, edges with 2 La, 4 Cr and 2 Am, and corners with 8 La. Through its 10 O, La2 shares faces with 2 La and 4 Cr, edges with 4 La and 4 Cr, and corners with 4 La and 4 Am. Through its 10 O, La3 shares faces with 4 Cr and 2 Am, edges with 2 La, 4 Cr and 2 Am, and corners with 8 La. Through its 6 O, Cr1 shares faces with 3 La, edges with 3 La and 2 Am, and corners with 6 Cr (Cr–O–Cr 155 to 159°). Through its 6 O, Cr2 shares faces with 3 La and 1 Am, edges with 3 La and 1 Am, and corners with 6 Cr (Cr–O–Cr 155 to 159°). Through its 9 O, Am shares faces with 2 La and 2 Cr, edges with 4 La and 6 Cr, and corners with 4 La and 2 Am.", "The formation energy is relative to double hcp La, Cr's fitted energy, distorted double hcp Am (antiferromagnetic in r²SCAN, unlike the real metal) and O₂'s fitted energy.", "The relaxed crystal is itself among the listed phases, one built by analogy with a form of La₃SmCr₄O₁₂.", "The magnetic order is undecided, since most of the net moment is that of Am spins, alone or in chains or layers, on which the other spins' couplings largely cancel, and no order was obtained that differs only in that these alternate.", "Occupations of the d shells' natural orbitals, out of 1 for each spin, with U = 1 eV on Cr: Cr1, majority 0.98 × 3, 0.30 × 2 and minority 0.24 × 2, 0.11 × 2, 0.10; Cr2, majority 0.98 × 3, 0.30 × 2 and minority 0.24 × 2, 0.11 × 2, 0.10.", "The band gap is indirect, from the zone-boundary point k = (0.5, 0, −0.5) to the zone-boundary point k = (0.5, 0.5, −0.5). Both edges of the gap belong to the majority spin. The least direct gap within one spin lies at the zone-boundary point k = (0.5, 0, −0.5). r²SCAN puts the filled 5f levels of americium too high and the empty ones too low, so the real gap may be much wider than r²SCAN's, as it was by 1.5 to 2 eV in our tests of three dioxides. Here k is in the reciprocal axes of the conventional cell.", "Spin–orbit coupling changes the gap by at most a third, and on average narrows the direct gaps by under a third of the least one, so the bands are taken not to be inverted by it."]}, "run_times": {"relaxation_and_ground_state": ["r²SCAN+U single point (20 atoms, 36 k-points, spin-polarised): 3.0 min on 4 vCPUs (Intel Xeon).", "r²SCAN+U single point, 46 runs (spin-polarised): from 16 s (20 atoms, 72 k-points, light settings) to 3.7 min (20 atoms, 192 k-points) on 16 vCPUs, summing to 60 min.", "r²SCAN+U relaxation, 3 runs (spin-polarised): from 4.1 min (20 atoms, 72 k-points, 6 steps) to 12 min (40 atoms, 36 k-points, 7 steps) on 16 vCPUs (Intel Xeon), summing to 22 min.", "r²SCAN+U single point with band energies, 3 runs (20 atoms, spin-polarised): from 82 s (60 k-points, bands at 17 k-points) to 5.1 min (150 k-points, bands at 276 k-points) on 16 vCPUs (Intel Xeon), summing to 10 min.", "r²SCAN+U+SOC single point with band energies, 2 runs (20 atoms, 60 k-points): 9.6 min (bands at 17 k-points) and 44 min (with a search for the band edges over many further k-points) on 16 vCPUs (Intel Xeon).", "Together these used 39 vCPU-hours."]}}